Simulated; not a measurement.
{"conductor": "W (bcc)", "boundary": "Σ7 (321)[-111] symmetric tilt boundary", "disorientation_deg": 38.2, "guest": "C", "series": ["The resistance that guests add to the Σ7 (321)[-111] symmetric tilt boundary of W (bcc)", "The resistance that C adds to conductors' grain boundaries"], "method": "Landauer transmission at zero bias between two semi-infinite perfect crystals, from plane-wave PAW DFT in our DFT code, in r²SCAN, PBEsol, LAK (the meta-GGA of Lebeda, Aschebrock and Kümmel) and PBEsol+SOC (with spin–orbit coupling), all on one structure. The junction's potential comes from a slab of 60 atoms, with about 15 Å or more of each crystal, k-points that span 38 Å or more, a Gaussian smearing of 0.1 eV and no search for lower electronic states. Each crystal's potential comes from a bulk run of its own. The plane waves fade out smoothly around 390 eV in r²SCAN, 390 eV in PBEsol, 570 eV in LAK and 390 eV in PBEsol+SOC. The conductance per area, G, is averaged over the electrons' energies at 300 K, with the atoms at rest, and is summed over 1,752 inequivalent k-points in r²SCAN, which the program refined. With G₁ and G₂ the perfect crystals' ballistic conductances, the specific resistance is 1/G − (1/G₁ + 1/G₂)/2, a formula that takes the arriving electrons' directions to be randomised. 1 fΩ m² is 10⁻¹⁵ Ω m². Those sizes and methods are of the cell with 5.32 guests per nm². The clean boundary has the same cutoffs, in its own repeat.", "structure_found_by": "The clean boundary is flat, ordered and at 0 K. 3,081 trials on interatomic potentials, ranked by the learned potential PET-MAD, proposed its forms. r²SCAN relaxed the best in a periodic bicrystal, whose boundaries are about 13 Å apart, and this is the lowest that ended soundly, or the simplest that ties with it. It was then set between two perfect crystals at r²SCAN's lattice, which were held at the offset of that bicrystal's grains, and r²SCAN relaxed the 20 Å between them again, in a slab with about 7 Å or more of each. At 1.06 guests per nm², a learned potential proposed the guest's sites, r²SCAN relaxed 7 of them, and the lowest sound one was taken. Each denser cell starts from that site in a smaller repeat, with no new search, so it needn't be the lowest form at its coverage, and whether it would form wasn't calculated. Every cell was relaxed as a bicrystal with guests at one of its two boundaries, whose grains could part and slide, and then between perfect crystals as the clean one was. The guests are an ordered array, and not a random one. The dilute guest had no moment over 0.1 μB, so no cell has spin.", "tests": "On 15 ordered grain boundaries in 11 conductors, 25 Å of each crystal in the slab changed the resistance by at most 0.5%. Relaxing a region about 10 Å thicker around each of those boundaries changed its resistance by at most 2%. As a second code, SIESTA with TBtrans repeated 200 of our smaller ordered boundaries in PBEsol, on the same structures and by the same formula. Of those, 95 had a guest, and 183 were drawn at random. It gave no result on 2 more. Our DFT code's whole resistance differed from SIESTA's by a median 1.3%, and by at most 20%. In seven null tests, in which the guest was the host's own atom in a shaken supercell, the resistance came within 1.5% of the clean boundary's, and our margin for a real change is twice that. Without the refined run, what the guests add in the main method moved by a median 0.2% of the clean boundary's resistance, and by at most 3%, in 51 cells of 19 cases. A null test at copper's coherent twin was then 3.6% off, so without that run the margin is 7% at a boundary that reflects under a tenth.", "lab_check": "We found no usable measurement of what a known amount of an impurity adds to a boundary's resistance. On elemental metals' clean boundaries this method missed its lab check, as in earlier studies, since real polycrystals resisted up to several times as much.", "the_dilute_site": {"about": "In r²SCAN, PBEsol and RPBE, on r²SCAN's structures, scaled to each method's lattice, at a fixed length and at 0 K. A negative energy favours the boundary over the guest's lowest site in the bulk. In 20 tests, twice the area moved such an energy by about 0.04 eV on average (3 to 6% of the mean size), and by 0.2 eV at most. The lab check above isn't of these energies.", "sort": "an added atom", "distance_from_the_boundary's_plane_A": 0.54, "segregation_energy_eV": {"r²SCAN": -2.29, "PBEsol": -2.25, "RPBE": -2.02}}, "by_coverage": [{"guests_per_nm2": 1.06, "guests'_spacing_along_their_rows_and_between_those_A": [9.4, 10.1], "doubts": ["Some of these results are doubtful; see the notes after them."], "results": {"r²SCAN": {"specific_resistance_fOhm_m2": 1.18, "conductance_per_fOhm_m2": 0.4203, "perfect_crystal's_ballistic_conductance_per_fOhm_m2": 0.832, "percent_of_channels_reflected": 49.5, "program's_estimate_of_the_k_sum's_error_in_the_conductance_percent": 0.8}, "PBEsol": {"specific_resistance_fOhm_m2": 1.1, "conductance_per_fOhm_m2": 0.4556, "perfect_crystal's_ballistic_conductance_per_fOhm_m2": 0.914, "percent_of_channels_reflected": 50.1, "program's_estimate_of_the_k_sum's_error_in_the_conductance_percent": 0.7}, "LAK": {"specific_resistance_fOhm_m2": 1.37, "conductance_per_fOhm_m2": 0.3645, "perfect_crystal's_ballistic_conductance_per_fOhm_m2": 0.726, "percent_of_channels_reflected": 49.8, "program's_estimate_of_the_k_sum's_error_in_the_conductance_percent": 0.6}, "PBEsol+SOC": {"specific_resistance_fOhm_m2": 1.3, "conductance_per_fOhm_m2": 0.386, "perfect_crystal's_ballistic_conductance_per_fOhm_m2": 0.777, "percent_of_channels_reflected": 50.3, "program's_estimate_of_the_k_sum's_error_in_the_conductance_percent": 0.8}}, "clean_boundary's_specific_resistance_fOhm_m2": {"r²SCAN": 1.17, "PBEsol": 1.1, "LAK": 1.37, "PBEsol+SOC": 1.28}, "added_resistance_fOhm_m2": {"r²SCAN": 0.0, "PBEsol": 0.0, "LAK": -0.01, "PBEsol+SOC": 0.02}, "added_as_percent_of_the_clean": {"r²SCAN": 0, "PBEsol": 0, "LAK": -1, "PBEsol+SOC": 2}, "agreement": "The change is within our margin of 3% in every method.", "in_r²SCAN": {"guest's_neighbours_within_1.25_times_its_shortest_bonds_A": {"W": [2.09, 2.12, 2.32, 2.39, 2.45, 2.45, 2.58]}, "widening_over_the_clean_boundary_A": 0.04, "grains'_slide_from_the_start_A": 0.1, "largest_change_in_a_distance_under_3.5_A_from_the_start_A": 0.03, "guest's_Bader_charge_e": -1.52}, "notes_on_the_results": {"doubts": ["In r²SCAN and PBEsol and LAK and PBEsol+SOC this cell or the clean one lacks the second, refined self-consistent run, so their difference is less sure.", "In the transmission's longer slab r²SCAN leaves a force of 0.11 eV/Å on a relaxed atom."]}}, {"guests_per_nm2": 2.66, "guests'_spacing_along_their_rows_and_between_those_A": [5.5, 6.8], "doubts": ["Some of these results are doubtful; see the notes after them."], "results": {"r²SCAN": {"specific_resistance_fOhm_m2": 1.4, "conductance_per_fOhm_m2": 0.3836, "perfect_crystal's_ballistic_conductance_per_fOhm_m2": 0.829, "percent_of_channels_reflected": 53.7, "program's_estimate_of_the_k_sum's_error_in_the_conductance_percent": 0.7}, "PBEsol": {"specific_resistance_fOhm_m2": 1.28, "conductance_per_fOhm_m2": 0.4204, "perfect_crystal's_ballistic_conductance_per_fOhm_m2": 0.913, "percent_of_channels_reflected": 54.0, "program's_estimate_of_the_k_sum's_error_in_the_conductance_percent": 0.7}, "LAK": {"specific_resistance_fOhm_m2": 1.62, "conductance_per_fOhm_m2": 0.3333, "perfect_crystal's_ballistic_conductance_per_fOhm_m2": 0.724, "percent_of_channels_reflected": 54.0, "program's_estimate_of_the_k_sum's_error_in_the_conductance_percent": 0.7}, "PBEsol+SOC": {"specific_resistance_fOhm_m2": 1.53, "conductance_per_fOhm_m2": 0.3546, "perfect_crystal's_ballistic_conductance_per_fOhm_m2": 0.775, "percent_of_channels_reflected": 54.3, "program's_estimate_of_the_k_sum's_error_in_the_conductance_percent": 0.8}}, "clean_boundary's_specific_resistance_fOhm_m2": {"r²SCAN": 1.17, "PBEsol": 1.1, "LAK": 1.37, "PBEsol+SOC": 1.28}, "added_resistance_fOhm_m2": {"r²SCAN": 0.23, "PBEsol": 0.18, "LAK": 0.25, "PBEsol+SOC": 0.25}, "added_as_percent_of_the_clean": {"r²SCAN": 19, "PBEsol": 16, "LAK": 18, "PBEsol+SOC": 19}, "agreement": "All 4 methods with a value have it raise the resistance, by 16% to 19%.", "in_r²SCAN": {"guest's_neighbours_within_1.25_times_its_shortest_bonds_A": {"W": [2.12, 2.15, 2.33, 2.4, 2.41, 2.42, 2.54]}, "widening_over_the_clean_boundary_A": 0.07, "grains'_slide_from_the_start_A": 0.34, "largest_change_in_a_distance_under_3.5_A_from_the_start_A": 0.14, "guest's_Bader_charge_e": -1.53}, "notes_on_the_results": {"doubts": ["In r²SCAN and PBEsol and LAK and PBEsol+SOC this cell or the clean one lacks the second, refined self-consistent run, so their difference is less sure.", "In the transmission's longer slab r²SCAN leaves a force of 0.10 eV/Å on a relaxed atom."]}}, {"guests_per_nm2": 5.32, "guests'_spacing_along_their_rows_and_between_those_A": [2.7, 6.8], "doubts": ["Some of these results are doubtful; see the notes after them."], "results": {"r²SCAN": {"specific_resistance_fOhm_m2": 1.75, "conductance_per_fOhm_m2": 0.3388, "perfect_crystal's_ballistic_conductance_per_fOhm_m2": 0.831, "percent_of_channels_reflected": 59.2, "program's_estimate_of_the_k_sum's_error_in_the_conductance_percent": 0.8}, "PBEsol": {"specific_resistance_fOhm_m2": 1.55, "conductance_per_fOhm_m2": 0.3788, "perfect_crystal's_ballistic_conductance_per_fOhm_m2": 0.914, "percent_of_channels_reflected": 58.5, "program's_estimate_of_the_k_sum's_error_in_the_conductance_percent": 0.8}, "LAK": {"specific_resistance_fOhm_m2": 2.17, "conductance_per_fOhm_m2": 0.2819, "perfect_crystal's_ballistic_conductance_per_fOhm_m2": 0.725, "percent_of_channels_reflected": 61.1, "program's_estimate_of_the_k_sum's_error_in_the_conductance_percent": 0.7}, "PBEsol+SOC": {"specific_resistance_fOhm_m2": 1.85, "conductance_per_fOhm_m2": 0.3188, "perfect_crystal's_ballistic_conductance_per_fOhm_m2": 0.776, "percent_of_channels_reflected": 58.9, "program's_estimate_of_the_k_sum's_error_in_the_conductance_percent": 0.8}}, "clean_boundary's_specific_resistance_fOhm_m2": {"r²SCAN": 1.17, "PBEsol": 1.1, "LAK": 1.37, "PBEsol+SOC": 1.28}, "added_resistance_fOhm_m2": {"r²SCAN": 0.57, "PBEsol": 0.44, "LAK": 0.79, "PBEsol+SOC": 0.57}, "added_as_percent_of_the_clean": {"r²SCAN": 49, "PBEsol": 40, "LAK": 58, "PBEsol+SOC": 44}, "agreement": "All 4 methods with a value have it raise the resistance, by 40% to 58%.", "in_r²SCAN": {"guest's_neighbours_within_1.25_times_its_shortest_bonds_A": {"W": [2.17, 2.17, 2.3, 2.32, 2.33, 2.39, 2.52]}, "widening_over_the_clean_boundary_A": 0.08, "grains'_slide_from_the_start_A": 0.6, "largest_change_in_a_distance_under_3.5_A_from_the_start_A": 0.26, "guest's_Bader_charge_e": -1.49}, "notes_on_the_results": {"doubts": ["From its start at the searched site the grains slid by 0.6 Å, and neighbours' distances changed by up to 0.3 Å. So the boundary has changed its form, and the added resistance includes that.", "In r²SCAN and PBEsol and LAK and PBEsol+SOC this cell or the clean one lacks the second, refined self-consistent run, so their difference is less sure."]}}], "the_boundary": {"about": "In r²SCAN, for the clean boundary in the periodic bicrystal. A bond joins atoms within 3.83 Å. An atom is disturbed if its neighbours lie, as a root mean square, over a tenth of the shortest bond from their places in either grain.", "lattice_constants_A": [3.169, 3.169, 3.169], "energy_J_m2": 2.531, "excess_volume_A3_per_A2": 0.29, "repeat's_area_A2": 18.8, "the_boundary's_plane_is": "no mirror or glide plane", "disturbed_atoms_per_nm2": 31.9, "net_bonds_missing_per_nm2": 5.3, "shortest_distances_A": {"bicrystal": {"W–W": 2.55}, "bulk": {"W–W": 2.74}}}, "structure_at_5.32_guests_per_nm2": {"guest's_place_among_the_atoms_between_counted_from_0": 11, "repeat_in_the_plane_A": [[2.7444, 0.0, 0.0], [-0.9148, 6.8458, 0.0]], "lower_crystal": {"fills_the_heights_below_A": 3.392, "vectors_A": [[2.7444, 0.0, 0.0], [-0.9148, 6.8458, 0.0], [-0.9148, 2.4449, 0.8469]], "atoms_A": [["W", 1.346, 4.655, 6.356]]}, "atoms_between_A": [["W", 0.435, 4.162, 3.817], ["W", -0.484, 6.611, 4.66], ["W", 2.264, 2.205, 5.513], ["W", 1.339, 4.649, 6.345], ["W", 1.343, 0.259, 7.201], ["W", 0.442, 2.692, 8.071], ["W", -0.508, 5.127, 8.843], ["W", 2.266, 0.761, 9.76], ["W", 1.517, 3.152, 10.715], ["W", 0.231, 5.59, 11.275], ["W", 0.347, 1.208, 12.42], ["C", 0.275, 3.51, 12.457], ["W", 0.847, 5.649, 13.668], ["W", 1.765, 3.152, 14.193], ["W", -0.081, 0.768, 15.189], ["W", -0.09, 5.108, 16.08], ["W", 0.818, 2.686, 16.868], ["W", 1.74, 0.246, 17.735], ["W", 1.737, 4.639, 18.583], ["W", -0.088, 2.199, 19.416], ["W", -0.093, 6.601, 20.271], ["W", 0.821, 4.15, 21.121], ["W", 1.731, 1.709, 21.969], ["W", 1.737, 6.11, 22.812]], "upper_crystal": {"fills_the_heights_above_A": 23.236, "vectors_A": [[-2.7444, 0.0, 0.0], [0.9148, -6.8458, 0.0], [0.9148, -2.4449, 0.8469]], "atoms_A": [["W", -0.096, 2.201, 19.425]]}}, "run_times": ["r²SCAN relaxation between two leads, in our DFT code, 2 runs (39 to 40 atoms): 52 to 145 s each on 16 vCPUs (AMD EPYC, Intel Xeon).", "r²SCAN relaxation of a bicrystal and its third vector, in our DFT code, 2 runs (150 to 151 atoms): 165 to 328 s each on 32 vCPUs (AMD EPYC, Intel Xeon).", "r²SCAN relaxation between two leads, in our DFT code, 2 runs (79 to 196 atoms): 224 to 511 s each on 32 vCPUs (AMD EPYC, AMD EPYC 9755).", "r²SCAN transmission in our DFT code (296 atoms): 661 s on one H100.", "PBEsol transmission in our DFT code (296 atoms): 706 s on one H100.", "LAK transmission in our DFT code (296 atoms): 871 s on one H100.", "PBEsol+SOC transmission in our DFT code, 4 runs (59 to 296 atoms): 350 to 5,939 s each on one H100.", "r²SCAN transmission in our DFT code, 2 runs (59 to 60 atoms): 1,211 to 2,747 s each on 16 vCPUs (AMD EPYC, Intel Xeon 6975P-C).", "PBEsol transmission in our DFT code, 2 runs (59 to 60 atoms): 1,331 to 2,584 s each on 16 vCPUs (AMD EPYC, Intel Xeon).", "LAK transmission in our DFT code, 2 runs (59 to 60 atoms): 2,517 to 3,850 s each on 16 vCPUs (Intel Xeon).", "r²SCAN relaxation of a bicrystal and its third vector, in our DFT code, 4 runs (30 to 61 atoms): 43 to 179 s each on 16 vCPUs (AMD EPYC, Intel Xeon, Intel Xeon 6975P-C).", "r²SCAN transmission in our DFT code (119 atoms): 3,854 s on 32 vCPUs (AMD EPYC 9755).", "PBEsol transmission in our DFT code (119 atoms): 3,381 s on 32 vCPUs (Intel Xeon).", "LAK transmission in our DFT code (119 atoms): 1,982 s on 32 vCPUs (AMD EPYC)."]}